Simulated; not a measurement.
{"formula": "BaPd(SO4)2", "space_group": "C2/m", "property": "lattice thermal conductivity", "of": {"temperature_K": 600}, "method": {"name": "the phonons' Boltzmann equation with three-phonon, four-phonon and isotope scattering, and wave-like tunnelling between branches, on forces from r²SCAN", "program": "The DFT code, phono3py 4.13 and FourPhonon 1.3, with our own scripts for the force constants", "known_error": "In our tests near 300 K, some in PBEsol, crystals that were too anharmonic for this method or had imaginary modes came out at 0.3 to 4 times the measured value."}, "notes": ["The crystal is taken as perfectly ordered, and any mixing of its elements on one kind of site, as in a solid solution, would usually lower the conductivity, and greatly if their masses differ widely.", "An element's sites are numbered in the order in which the structure lists them.", "Wavevectors q are in the reciprocal axes of the conventional cell.", "The remaining notes are on the crystal's structure and ground state.", "In our tests on compounds of Rh, Ir, Pd, Pt or Au with oxygen or a halogen, the gap in r²SCAN was typically 30 to 50% narrower than HSE06's, which may itself be too wide."], "caution": "Some of these results are doubtful; see the notes after them.", "structure": {"cell": {"a": 10.408, "b": 5.069, "c": 8.14, "beta": 118.7}, "sites": [["Ba", "2a", 0, 0, 0], ["Pd", "2c", 0, 0, 0.5], ["S", "4i", 0.406, 0, 0.232], ["O", "4i", 0.285, 0, 0.2724], ["O", "4i", 0.3637, 0, 0.0317], ["O", "8j", 0.0027, 0.2606, 0.314]], "relaxed_in": "r²SCAN", "starting_structure": "a calculated one from the Alexandria database"}, "values": {"conductivity_W_per_m_K": null}, "ground_state": {"method": "r²SCAN", "program": "dft", "energy_above_hull_meV_per_atom": 25, "magnetic_order": "none"}, "notes_on_the_results": {"notes": ["The conductivity isn't settled, since at 600 K the calculated widths of its phonons are on average 28.7% of their frequencies, counting none as over 100%, and we trust this perturbation theory only up to 8%. Without four-phonon scattering, whose calculated rates are unsure once they are so high, the mean width would be 9.4%. The fitted force constants give no imaginary phonon.", "The solution itself came to 0.91 W/(m K), as a mean over directions. That and the figures below may be far off, and count as no values. In our tests, crystals that were too anharmonic mostly came out at 0.4 to 0.9 times their measured conductivities, but CuI at 4 times. The force constants were fitted to the forces in 118 randomly displaced supercells, with Born charges found by perturbation theory with r²SCAN.", "By direction, the solution came to 0.75 W/(m K) along a, 1.16 along b and 0.84 along c, and its principal values are 0.73, 0.84 and 1.16. The lowest lies 2° from the normal to b and c.", "The heat capacity is 2.28 MJ/(m³ K). In displacements as large as classical thermal motion's, the cubic forces are 19% of the harmonic ones. The strongest bonds set that figure, which says little of a loosely held atom. Over all the modes, most of which carry little heat, the phonons' widths are on average 28.7% of their frequencies, and would be 9.4% without four-phonon scattering. Four-phonon collisions make 51% of the scattering of those that carry the heat.", "Half of the heat is carried by phonons below 55 cm⁻¹, and nine tenths below 978, in a spectrum that reaches 1287 and whose widest gap runs from 691 to 941. Half is carried by free paths of over 0.65 nm, in modes that hold 2.2% of the heat capacity. Half is carried by phonons that are faster than 2.3 km/s, and half by those that live longer than 0.30 ps. These medians follow whichever modes still carry the heat, so more scattering can raise them.", "By frequency, in steps of 200 cm⁻¹ from zero, the shares of the heat are 73, 10, 3, 3, 2 and 8%, with 1% above 1200. By branch, counted from the lowest at each wavevector, the first 6 carry 22, 17, 14, 2, 2 and 3%, and the other 30 together 41%.", "These are the 8 modes with the largest shares of the heat on this mesh of 770 wavevectors, each with its number of equivalent wavevectors, its frequency, speed and lifetime, and their joint share: branch 3 at q = (0, 1/11, 0), ×2, 37 cm⁻¹, 5.8 km/s, 2.5 ps, 3.5%; branch 1 at q = (1/5, 0, −1/7), ×2, 11 cm⁻¹, 3.0 km/s, 6.5 ps, 2.6%; branch 3 at q = (1/5, 0, −1/7), ×2, 23 cm⁻¹, 3.6 km/s, 3.4 ps, 2.1%; branch 3 at q = (1/5, 1/11, −1/7), ×4, 43 cm⁻¹, 5.1 km/s, 1.0 ps, 2.0%; branch 2 at q = (1/5, 1/11, −1/7), ×4, 23 cm⁻¹, 2.6 km/s, 3.8 ps, 1.9%; branch 2 at q = (0, 1/11, 0), ×2, 18 cm⁻¹, 3.0 km/s, 4.1 ps, 1.5%; branch 1 at q = (1/5, 1/11, −1/7), ×4, 12 cm⁻¹, 2.7 km/s, 2.4 ps, 1.4%; branch 3 at q = (1/5, 0, 0), ×2, 23 cm⁻¹, 3.0 km/s, 2.6 ps, 1.1%. The modes nearest Γ also stand for the longer waves that the mesh misses, so their shares, and those of the lowest frequencies, depend on the mesh. The four-phonon rates are sampled at random, so the lifetime and share of a mode that is scattered mostly that way can be far off.", "It would be 57% higher without four-phonon scattering, the same with one isotope of each element, and the same by relaxation times, which treat every collision as resisting the flow. Tunnelling between modes gives 74% of it, or 0.67 W/(m K), which is left out of the shares of the heat above. Our own correction for the longest sound waves, which phono3py's mesh samples poorly, gives 3% of the conductivity. In grains of 100 nm, whose walls scatter every phonon, it is 0.90 W/(m K), or 99% as much. That includes 0.67 W/(m K) of tunnelling, which was calculated again with the walls' scattering added to the modes' widths. Of the heat in those grains, tunnelling aside, half is carried below 61 cm⁻¹ and nine tenths below 982, and the lowest three branches carry 51%. With tunnelling, the conductivity within such a grain is 0.74 W/(m K) along a, 1.15 along b and 0.83 along c. Tunnelling isn't calculated again for the mean values without four-phonon scattering and with one isotope of each element, but is held at 0.67 W/(m K).", "By the fitted force constants, the lowest optical mode at Γ is 71 cm⁻¹, with 99% of its kinetic energy on O (74% on O3 and 14% on O2); and the lowest mode of the waves that double the cell, at the zone-boundary point q = (1, 0, 0), is 19 cm⁻¹, moving the atoms mostly along c, with 33% of its kinetic energy on Ba, 27% on Pd, 26% on O (15% on O3) and 13% on S. Under 40 cm⁻¹ the fit can be off by tens of cm⁻¹, and can hide a weak instability. A mode can be low because its atoms are heavy, so these shares needn't show which atom is held most loosely.", "At 600 K its phonons are strongly damped. Heat then also shifts their frequencies, which is left out, and can change the value by a third or more. The widths and the four-phonon share may be too high, and the conductivity too low, since the crystal has stiff bonds, with phonons up to 1287 cm⁻¹, and where such bonds swing, as in a molecular ion, this method can overstate four-phonon scattering.", "A separate calculation of its harmonic spectrum, by frozen waves, found no imaginary mode at its own wavevectors."]}, "run_times": {"this_property": ["Drawing of randomly displaced supercells: 2 s on 4 vCPUs (AMD EPYC).", "r²SCAN single point, 98 runs: from 7 s (60 atoms, 6 k-points) to 31 s (60 atoms, 12 k-points) on 16 vCPUs, summing to 19 min.", "r²SCAN single point, 24 runs (36 atoms): from 16 s (2×2×2 k-mesh) to 25 s (12 k-points) on 4 vCPUs (AMD EPYC), summing to 8.2 min.", "r²SCAN DFPT permittivity and Born charges with their ground state (12 atoms, 100 k-points, further k-points of its own for the field's response): 21 s on 16 vCPUs (AMD EPYC).", "phono3py and FourPhonon, phonon Boltzmann transport with three-phonon scattering and randomly sampled four-phonon processes, after a fit of force constants to given forces (12 atoms, 770 three-phonon q-points): 6.5 min on 16 vCPUs (AMD EPYC).", "Together these used 7.5 vCPU-hours."]}}